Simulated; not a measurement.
{"formula": "WS2", "space_group": "P6_3/mmc", "property": "band gap under pressure", "method": {"name": "r²SCAN+rVV10, from cells of slightly less and more volume with the shape and atoms relaxed, at 0 K", "program": "dft", "known_error": "In our tests of r²SCAN on nine mostly stiff crystals without moments, the gap's dE/d ln V was on average 1.0 eV from the measured one and its dE/dP 7 meV per GPa, though a soft crystal's error per GPa can be many times that."}, "notes": ["Its molecules, chains or layers are only weakly bound to one another, so the modulus, and any slope per GPa, is rough.", "The slopes leave out spin–orbit coupling, which can change them.", "The remaining notes are on the crystal's structure and ground state.", "The gap in r²SCAN+rVV10 is typically 20 to 30% too narrow, by our tests."], "caution": "Some of these results are doubtful; see the notes after them.", "values": {"gap_slope_with_pressure_meV_per_GPa": -96.0, "gap_slope_with_log_volume_eV": 3.98, "least_direct_gap_slope_with_log_volume_eV": -0.7, "hydrostatic_bulk_modulus_GPa": 41.5}, "measured": ["Measured: bulk modulus 61 GPa."], "structure": {"cell": {"a": 3.17, "c": 12.492}, "sites": [["W", "2c", "1/3", "2/3", 0.25], ["S", "4f", "1/3", "2/3", 0.6249]], "relaxed_in": "r²SCAN+rVV10", "starting_structure": "a measured one from the Crystallography Open Database"}, "ground_state": {"method": "r²SCAN+rVV10", "program": "dft", "energy_above_hull_meV_per_atom": 0, "band_gap_eV": 1.13, "band_gap_with_spin_orbit_eV": 1.08, "magnetic_order": "none"}, "notes_on_the_results": {"notes": ["With 2% less and more volume (steps of 0.02 in ln V), and the shape and atoms relaxed, the pressure changes by +0.94 and −0.72 GPa, which is a bulk modulus of 41.5 GPa. Each 1% of volume changes a by 0.11% and c by 0.79%.", "The r²SCAN+rVV10 gap changes by −82 meV when squeezed and by +77 meV when stretched, so dE/d ln V is 3.98 eV and dE/dP is −96.0 meV per GPa.", "The least direct gap changes by +13 meV when squeezed and by −15 meV when stretched, so its dE/d ln V is −0.70 eV and its dE/dP is 17.0 meV per GPa.", "A slope of under 1 eV in the volume is within the method's error, so even its sign is unsure."]}, "run_times": {"this_property": ["r²SCAN+rVV10 relaxation in a fixed cell, 7 runs (6 atoms, 432 k-points): from 13 s (1 step) to 26 s (3 steps) on 4 vCPUs, summing to 2.4 min.", "r²SCAN+rVV10 single point with band energies, 3 runs (6 atoms, 98 k-points, bands at 47 k-points): 5 to 8 s each on 4 vCPUs (AMD EPYC), summing to 21 s.", "Together these used 11 vCPU-minutes."]}}